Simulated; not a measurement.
{"formula": "C36H34O4", "space_group": "P-1", "property": "spin–orbit splittings at the band edges", "method": {"name": "r²SCAN with spin–orbit coupling", "program": "dft", "known_error": "In our tests on 11 semiconductors with no atom heavier than tellurium, r²SCAN's split-off energies were typically 5% under the measured ones (in Carrier and Wei, arXiv:cond-mat/0403409), while its gaps are usually too narrow, and its spin splittings have had only one test against measurement (Sakano et al., arXiv:1205.3005)."}, "notes": ["The bands, and so the gap, were made self-consistent with spin–orbit coupling, with no atom moved.", "The crystal has an inversion, which with time reversal keeps every level twofold, so no band's spins are split.", "Coordinates of k are in the reciprocal axes of the conventional cell."], "caution": "The crystal's structure or ground state is in some doubt; see the notes after the results.", "structure": {"cell": {"a": 4.843, "b": 11.444, "c": 12.152, "alpha": 105.68, "beta": 97.46, "gamma": 91.61}, "sites": [["C", "2i", -0.0056, 0.2893, 0.4527], ["C", "2i", 0.0243, 0.8652, 0.207], ["C", "2i", 0.0421, 0.816, 0.5113], ["C", "2i", 0.0389, 0.4843, 0.8428], ["C", "2i", 0.0586, 0.0384, 0.8356], ["C", "2i", 0.1002, 0.6439, 0.1922], ["C", "2i", 0.1039, 0.2621, 0.8267], ["C", "2i", 0.1715, 0.4216, 0.1676], ["C", "2i", 0.196, 0.6917, 0.6367], ["C", "2i", 0.2275, 0.3785, 0.5067], ["C", "2i", 0.259, 0.9009, 0.565], ["C", "2i", 0.2698, 0.9095, 0.2862], ["C", "2i", 0.285, 0.912, 0.9514], ["C", "2i", 0.2825, 0.0209, 0.9187], ["C", "2i", 0.3259, 0.0284, 0.2876], ["C", "2i", 0.418, 0.7751, 0.689], ["C", "2i", 0.4511, 0.8821, 0.655], ["C", "2i", 0.4958, 0.8914, 0.0304], ["H", "2i", 0.071, 0.3302, 0.1472], ["H", "2i", 0.1037, 0.1712, 0.5594], ["H", "2i", 0.1145, 0.8439, 0.9149], ["H", "2i", 0.1695, 0.6101, 0.6645], ["H", "2i", 0.1475, 0.5057, 0.9317], ["H", "2i", 0.2004, 0.487, 0.788], ["H", "2i", 0.195, 0.6657, 0.2827], ["H", "2i", 0.2724, 0.6464, 0.1422], ["H", "2i", 0.1928, 0.2875, 0.9181], ["H", "2i", 0.279, 0.2677, 0.7788], ["H", "2i", 0.2477, 0.4534, 0.4654], ["H", "2i", 0.2852, 0.4439, 0.2553], ["H", "2i", 0.3263, 0.4198, 0.1092], ["H", "2i", 0.2837, 0.9824, 0.537], ["H", "2i", 0.3947, 0.8582, 0.3343], ["H", "2i", 0.4352, 0.2399, 0.2419], ["H", "2i", 0.4823, 0.808, 0.0554], ["O", "2i", 0.1262, 0.0599, 0.2135], ["O", "2i", 0.3921, 0.3757, 0.5909]], "relaxed_in": "r²SCAN+rVV10", "starting_structure": "a measured one from the Crystallography Open Database"}, "values": {"r²SCAN_gap_without_the_coupling_eV": 1.54, "r²SCAN_gap_with_the_coupling_eV": 1.54, "valence_top_at": "near k = (0.33, 0.33, −0.58)", "conduction_bottom_at": "zone-boundary point k = (0, 0, 0.5)", "valence_spin_splitting_meV": 0, "valence_spin_splitting_coefficient_α_eV_Å": 0, "conduction_spin_splitting_meV": 0, "conduction_spin_splitting_coefficient_α_eV_Å": 0}, "ground_state": {"method": "r²SCAN+rVV10", "program": "dft", "energy_above_hull_meV_per_atom": 165, "magnetic_order": "none"}, "notes_on_the_results": {"notes": ["Without the coupling, neither edge is a threefold level that lies clear of the other bands, so no split-off energy is given.", "The remaining notes are on the crystal's structure and ground state.", "Its volume ends 6% smaller than in the measured structure from which it began. The calculation leaves out thermal and zero-point expansion.", "In our tests on crystals of molecules, so narrow a gap in r²SCAN+rVV10 was typically 25 to 40% narrower than HSE06's, which may itself be too narrow."]}, "run_times": {"this_property": ["r²SCAN single point, 2 runs (74 atoms): 8 s (16 k-points) and 20 s (72 k-points) on 16 vCPUs (Intel Xeon).", "r²SCAN single point with band energies, 3 runs (74 atoms, 16 k-points): from 15 s (bands at 15 k-points) to 30 s (bands at 68 k-points) on 16 vCPUs (Intel Xeon), summing to 74 s.", "r²SCAN+SOC single point with band energies (74 atoms, 16 k-points, with a search for the band edges over many further k-points): 40 s on 16 vCPUs (Intel Xeon).", "Together these used 38 vCPU-minutes."]}}